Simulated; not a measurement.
{"series": "On fluorinated α-Al₂O₃(0001), with 10.2 F per nm², one Al atom takes one CH₃ after another", "what_changes": "their number", "about": "These values are gathered from the members' own records, and the series may have further members that aren't given here. A pair of members is compared in the methods that have both. The methods disagree on it if two put it in opposite orders, each by more than any stated margin, and it's otherwise too close to tell if one is within that margin. Signs are counted likewise. A percentage is null where the mean size is within the margin. Agreement between methods doesn't show that they're right.", "quantities": [{"quantity": "the energy to take up the last ligand from its acid, in eV", "methods_and_checks": ["A model of a step in thermal atomic layer etching. Materials and reagents are varied systematically, so this pair needn't be a known or workable etch. Each value is the energy of its equation's right side less the left, so a large positive one is a very unfavourable step. What isn't in square brackets is a gas. Each gas is the one written molecule, though some would condense or form dimers, as those of Al and Ga do strongly. Plane-wave PAW DFT, with no zero-point terms. Learned potentials proposed the structures, r²SCAN+rVV10 converged them, and any other method is a single point on those. RPBE has no dispersion term, so can put a state that dispersion binds, as it does a large adsorbed molecule, far too high. This sort missed our check against the temperatures at which chlorosilanes and TiCl₄ begin to etch fluoride powders, which tests only an order. Over 17 cases, the energy of an atom's whole removal from one flat face in r²SCAN+rVV10 put 28 of 38 like pairs (74%) in the measured order, where the mark was 75% and chance gives 50%. Those cases rest on seven slabs, and no other ligand or sort of surface was tested. With two or more ligands on the atom, one search alone can miss a far lower form. "], "members": [{"member": "1", "note": "[surface] + CH₄ → [Al with 1 CH₃] + HF. It starts from a rebuilt surface, 0.97 eV below the prepared one in r²SCAN+rVV10, in which the Al atom has moved 5.5 Å and has 3 F and 3 O as neighbours. With 1 CH₃, 1 of the surface's own F has gone to a new site, and that state's energy includes this, on which the methods can differ much. By a learned potential, the surface with 1 CH₃ on its Al atom and 1 F fewer is metastable by about 0.3 eV. Its own record lists a doubt.", "r²SCAN+rVV10": 2.25, "HSE06-D3(BJ)": 1.96, "rev-vdW-DF2": 2.0, "RPBE": 1.78, "ωB97M-V": 2.16}, {"member": "2", "note": "[Al with 1 CH₃] + CH₄ → [Al with 2 CH₃] + HF. It starts from a rebuilt surface, 0.97 eV below the prepared one in r²SCAN+rVV10, in which the Al atom has moved 5.5 Å and has 3 F and 3 O as neighbours. With 1 CH₃, 1 of the surface's own F has gone to a new site, and that state's energy includes this, on which the methods can differ much. With 2 CH₃, the Al atom has moved 2.2 Å from its place in the rebuilt surface. By a learned potential, the surface with 2 CH₃ on its Al atom and 2 F fewer is metastable by about 1.5 eV. Its own record lists a doubt.", "r²SCAN+rVV10": 3.04, "HSE06-D3(BJ)": 2.87, "rev-vdW-DF2": 2.89, "RPBE": 2.92, "ωB97M-V": 2.95}, {"member": "3", "note": "[Al with 2 CH₃] + CH₄ → [Al with 3 CH₃] + HF. It starts from a rebuilt surface, 0.97 eV below the prepared one in r²SCAN+rVV10, in which the Al atom has moved 5.5 Å and has 3 F and 3 O as neighbours. With 2 CH₃, the Al atom has moved 2.2 Å from its place in the rebuilt surface. With 3 CH₃, the Al atom has moved 2.1 Å from its place in the rebuilt surface. By a learned potential, the surface with 3 CH₃ on its Al atom and 3 F fewer is metastable by about 1.8 eV. Its own record lists a doubt.", "r²SCAN+rVV10": 2.4, "HSE06-D3(BJ)": 2.2, "rev-vdW-DF2": 2.28, "RPBE": 2.36, "ωB97M-V": 2.34}], "agreement": {"margin": 0.03, "all methods but RPBE": {"on_each_member's_sign": {"agree": 3, "disagree": 0}, "on_each_pair's_order": {"agree": 3, "disagree": 0}}, "all methods": {"on_each_member's_sign": {"agree": 3, "disagree": 0}, "on_each_pair's_order": {"agree": 3, "disagree": 0}}, "HSE06-D3(BJ) against r²SCAN+rVV10": {"on_each_member's_sign": {"agree": 3, "disagree": 0}, "on_each_pair's_order": {"agree": 3, "disagree": 0}, "mean_difference": -0.22, "mean_absolute_difference_as_percent_of_the_mean_size": 8.6, "mean_absolute_difference_in_changes_between_members_as_percent_of_their_mean_size": 15.2}, "rev-vdW-DF2 against r²SCAN+rVV10": {"on_each_member's_sign": {"agree": 3, "disagree": 0}, "on_each_pair's_order": {"agree": 3, "disagree": 0}, "mean_difference": -0.173, "mean_absolute_difference_as_percent_of_the_mean_size": 6.8, "mean_absolute_difference_in_changes_between_members_as_percent_of_their_mean_size": 16.5}, "ωB97M-V against r²SCAN+rVV10": {"on_each_member's_sign": {"agree": 3, "disagree": 0}, "on_each_pair's_order": {"agree": 3, "disagree": 0}, "mean_difference": -0.08, "mean_absolute_difference_as_percent_of_the_mean_size": 3.1, "mean_absolute_difference_in_changes_between_members_as_percent_of_their_mean_size": 3.8}, "RPBE against r²SCAN+rVV10": {"on_each_member's_sign": {"agree": 3, "disagree": 0}, "on_each_pair's_order": {"agree": 3, "disagree": 0}, "mean_difference": -0.21, "mean_absolute_difference_as_percent_of_the_mean_size": 8.2, "mean_absolute_difference_in_changes_between_members_as_percent_of_their_mean_size": 54.4}}}, {"quantity": "the energy for the atom to leave with its ligands, in eV", "methods_and_checks": ["A model of a step in thermal atomic layer etching. Materials and reagents are varied systematically, so this pair needn't be a known or workable etch. Each value is the energy of its equation's right side less the left, so a large positive one is a very unfavourable step. What isn't in square brackets is a gas. Each gas is the one written molecule, though some would condense or form dimers, as those of Al and Ga do strongly. Plane-wave PAW DFT, with no zero-point terms. Learned potentials proposed the structures, r²SCAN+rVV10 converged them, and any other method is a single point on those. RPBE has no dispersion term, so can put a state that dispersion binds, as it does a large adsorbed molecule, far too high. This sort missed our check against the temperatures at which chlorosilanes and TiCl₄ begin to etch fluoride powders, which tests only an order. Over 17 cases, the energy of an atom's whole removal from one flat face in r²SCAN+rVV10 put 28 of 38 like pairs (74%) in the measured order, where the mark was 75% and chance gives 50%. Those cases rest on seven slabs, and no other ligand or sort of surface was tested. With two or more ligands on the atom, one search alone can miss a far lower form. "], "members": [{"member": "1", "note": "[Al with 1 CH₃] → [vacancy] + AlF₂(CH₃). It starts from a rebuilt surface, 0.97 eV below the prepared one in r²SCAN+rVV10, in which the Al atom has moved 5.5 Å and has 3 F and 3 O as neighbours. With 1 CH₃, 1 of the surface's own F has gone to a new site, and that state's energy includes this, on which the methods can differ much. By a learned potential, the surface with 1 CH₃ on its Al atom and 1 F fewer is metastable by about 0.3 eV. Its own record lists a doubt.", "r²SCAN+rVV10": 3.97, "HSE06-D3(BJ)": 3.96, "rev-vdW-DF2": 3.56, "RPBE": 2.71, "ωB97M-V": 3.83}, {"member": "2", "note": "[Al with 2 CH₃] → [vacancy] + AlF(CH₃)₂. It starts from a rebuilt surface, 0.97 eV below the prepared one in r²SCAN+rVV10, in which the Al atom has moved 5.5 Å and has 3 F and 3 O as neighbours. With 2 CH₃, the Al atom has moved 2.2 Å from its place in the rebuilt surface. By a learned potential, the surface with 2 CH₃ on its Al atom and 2 F fewer is metastable by about 1.5 eV. Its own record lists a doubt.", "r²SCAN+rVV10": 2.97, "HSE06-D3(BJ)": 2.99, "rev-vdW-DF2": 2.63, "RPBE": 1.71, "ωB97M-V": 2.87}, {"member": "3", "note": "[Al with 3 CH₃] → [vacancy] + Al(CH₃)₃. It starts from a rebuilt surface, 0.97 eV below the prepared one in r²SCAN+rVV10, in which the Al atom has moved 5.5 Å and has 3 F and 3 O as neighbours. With 3 CH₃, the Al atom has moved 2.1 Å from its place in the rebuilt surface. By a learned potential, the surface with 3 CH₃ on its Al atom and 3 F fewer is metastable by about 1.8 eV. Its own record lists a doubt.", "r²SCAN+rVV10": 2.74, "HSE06-D3(BJ)": 2.83, "rev-vdW-DF2": 2.45, "RPBE": 1.41, "ωB97M-V": 2.64}], "agreement": {"margin": 0.03, "all methods but RPBE": {"on_each_member's_sign": {"agree": 3, "disagree": 0}, "on_each_pair's_order": {"agree": 3, "disagree": 0}}, "all methods": {"on_each_member's_sign": {"agree": 3, "disagree": 0}, "on_each_pair's_order": {"agree": 3, "disagree": 0}}, "HSE06-D3(BJ) against r²SCAN+rVV10": {"on_each_member's_sign": {"agree": 3, "disagree": 0}, "on_each_pair's_order": {"agree": 3, "disagree": 0}, "mean_difference": 0.0333, "mean_absolute_difference_as_percent_of_the_mean_size": 1.2, "mean_absolute_difference_in_changes_between_members_as_percent_of_their_mean_size": 8.1}, "rev-vdW-DF2 against r²SCAN+rVV10": {"on_each_member's_sign": {"agree": 3, "disagree": 0}, "on_each_pair's_order": {"agree": 3, "disagree": 0}, "mean_difference": -0.347, "mean_absolute_difference_as_percent_of_the_mean_size": 10.7, "mean_absolute_difference_in_changes_between_members_as_percent_of_their_mean_size": 9.8}, "ωB97M-V against r²SCAN+rVV10": {"on_each_member's_sign": {"agree": 3, "disagree": 0}, "on_each_pair's_order": {"agree": 3, "disagree": 0}, "mean_difference": -0.113, "mean_absolute_difference_as_percent_of_the_mean_size": 3.5, "mean_absolute_difference_in_changes_between_members_as_percent_of_their_mean_size": 3.3}, "RPBE against r²SCAN+rVV10": {"on_each_member's_sign": {"agree": 3, "disagree": 0}, "on_each_pair's_order": {"agree": 3, "disagree": 0}, "mean_difference": -1.28, "mean_absolute_difference_as_percent_of_the_mean_size": 39.8, "mean_absolute_difference_in_changes_between_members_as_percent_of_their_mean_size": 5.7}}}, {"quantity": "the energy of the whole removal from this site, in eV", "methods_and_checks": ["A model of a step in thermal atomic layer etching. Materials and reagents are varied systematically, so this pair needn't be a known or workable etch. Each value is the energy of its equation's right side less the left, so a large positive one is a very unfavourable step. What isn't in square brackets is a gas. Each gas is the one written molecule, though some would condense or form dimers, as those of Al and Ga do strongly. Plane-wave PAW DFT, with no zero-point terms. Learned potentials proposed the structures, r²SCAN+rVV10 converged them, and any other method is a single point on those. RPBE has no dispersion term, so can put a state that dispersion binds, as it does a large adsorbed molecule, far too high. This sort missed our check against the temperatures at which chlorosilanes and TiCl₄ begin to etch fluoride powders, which tests only an order. Over 17 cases, the energy of an atom's whole removal from one flat face in r²SCAN+rVV10 put 28 of 38 like pairs (74%) in the measured order, where the mark was 75% and chance gives 50%. Those cases rest on seven slabs, and no other ligand or sort of surface was tested. With two or more ligands on the atom, one search alone can miss a far lower form. "], "members": [{"member": "1", "note": "[surface] + CH₄ → [vacancy] + AlF₂(CH₃) + HF. It starts from a rebuilt surface, 0.97 eV below the prepared one in r²SCAN+rVV10, in which the Al atom has moved 5.5 Å and has 3 F and 3 O as neighbours. Its own record lists a doubt.", "r²SCAN+rVV10": 6.22, "HSE06-D3(BJ)": 5.92, "rev-vdW-DF2": 5.56, "RPBE": 4.49, "ωB97M-V": 5.99}, {"member": "2", "note": "[surface] + 2 CH₄ → [vacancy] + AlF(CH₃)₂ + 2 HF. It starts from a rebuilt surface, 0.97 eV below the prepared one in r²SCAN+rVV10, in which the Al atom has moved 5.5 Å and has 3 F and 3 O as neighbours. Its own record lists a doubt.", "r²SCAN+rVV10": 8.26, "HSE06-D3(BJ)": 7.82, "rev-vdW-DF2": 7.52, "RPBE": 6.41, "ωB97M-V": 7.97}, {"member": "3", "note": "[surface] + 3 CH₄ → [vacancy] + Al(CH₃)₃ + 3 HF. It starts from a rebuilt surface, 0.97 eV below the prepared one in r²SCAN+rVV10, in which the Al atom has moved 5.5 Å and has 3 F and 3 O as neighbours. Its own record lists a doubt.", "r²SCAN+rVV10": 10.43, "HSE06-D3(BJ)": 9.86, "rev-vdW-DF2": 9.62, "RPBE": 8.47, "ωB97M-V": 10.09}], "agreement": {"margin": 0.03, "all methods but RPBE": {"on_each_member's_sign": {"agree": 3, "disagree": 0}, "on_each_pair's_order": {"agree": 3, "disagree": 0}}, "all methods": {"on_each_member's_sign": {"agree": 3, "disagree": 0}, "on_each_pair's_order": {"agree": 3, "disagree": 0}}, "HSE06-D3(BJ) against r²SCAN+rVV10": {"on_each_member's_sign": {"agree": 3, "disagree": 0}, "on_each_pair's_order": {"agree": 3, "disagree": 0}, "mean_difference": -0.437, "mean_absolute_difference_as_percent_of_the_mean_size": 5.3, "mean_absolute_difference_in_changes_between_members_as_percent_of_their_mean_size": 6.4}, "rev-vdW-DF2 against r²SCAN+rVV10": {"on_each_member's_sign": {"agree": 3, "disagree": 0}, "on_each_pair's_order": {"agree": 3, "disagree": 0}, "mean_difference": -0.737, "mean_absolute_difference_as_percent_of_the_mean_size": 8.9, "mean_absolute_difference_in_changes_between_members_as_percent_of_their_mean_size": 3.6}, "ωB97M-V against r²SCAN+rVV10": {"on_each_member's_sign": {"agree": 3, "disagree": 0}, "on_each_pair's_order": {"agree": 3, "disagree": 0}, "mean_difference": -0.287, "mean_absolute_difference_as_percent_of_the_mean_size": 3.5, "mean_absolute_difference_in_changes_between_members_as_percent_of_their_mean_size": 2.6}, "RPBE against r²SCAN+rVV10": {"on_each_member's_sign": {"agree": 3, "disagree": 0}, "on_each_pair's_order": {"agree": 3, "disagree": 0}, "mean_difference": -1.85, "mean_absolute_difference_as_percent_of_the_mean_size": 22.2, "mean_absolute_difference_in_changes_between_members_as_percent_of_their_mean_size": 5.5}}}, {"quantity": "the energy to take up the last ligand from another reagent, in eV", "methods_and_checks": ["A model of a step in thermal atomic layer etching. Materials and reagents are varied systematically, so this pair needn't be a known or workable etch. Each value is the energy of its equation's right side less the left, so a large positive one is a very unfavourable step. What isn't in square brackets is a gas. Each gas is the one written molecule, though some would condense or form dimers, as those of Al and Ga do strongly. Plane-wave PAW DFT, with no zero-point terms. Learned potentials proposed the structures, r²SCAN+rVV10 converged them, and any other method is a single point on those. RPBE has no dispersion term, so can put a state that dispersion binds, as it does a large adsorbed molecule, far too high. This sort missed our check against the temperatures at which chlorosilanes and TiCl₄ begin to etch fluoride powders, which tests only an order. Over 17 cases, the energy of an atom's whole removal from one flat face in r²SCAN+rVV10 put 28 of 38 like pairs (74%) in the measured order, where the mark was 75% and chance gives 50%. Those cases rest on seven slabs, and no other ligand or sort of surface was tested. With two or more ligands on the atom, one search alone can miss a far lower form. "], "members": [{"member": "1", "note": "[surface] + Al(CH₃)₃ → [Al with 1 CH₃] + AlF(CH₃)₂. It starts from a rebuilt surface, 0.97 eV below the prepared one in r²SCAN+rVV10, in which the Al atom has moved 5.5 Å and has 3 F and 3 O as neighbours. With 1 CH₃, 1 of the surface's own F has gone to a new site, and that state's energy includes this, on which the methods can differ much. By a learned potential, the surface with 1 CH₃ on its Al atom and 1 F fewer is metastable by about 0.3 eV. Its own record lists a doubt.", "r²SCAN+rVV10": 0.08, "HSE06-D3(BJ)": -0.08, "rev-vdW-DF2": -0.1, "RPBE": -0.28, "ωB97M-V": 0.04}, {"member": "2", "note": "[Al with 1 CH₃] + Al(CH₃)₃ → [Al with 2 CH₃] + AlF(CH₃)₂. It starts from a rebuilt surface, 0.97 eV below the prepared one in r²SCAN+rVV10, in which the Al atom has moved 5.5 Å and has 3 F and 3 O as neighbours. With 1 CH₃, 1 of the surface's own F has gone to a new site, and that state's energy includes this, on which the methods can differ much. With 2 CH₃, the Al atom has moved 2.2 Å from its place in the rebuilt surface. By a learned potential, the surface with 2 CH₃ on its Al atom and 2 F fewer is metastable by about 1.5 eV. Its own record lists a doubt.", "r²SCAN+rVV10": 0.87, "HSE06-D3(BJ)": 0.83, "rev-vdW-DF2": 0.79, "RPBE": 0.86, "ωB97M-V": 0.83}, {"member": "3", "note": "[Al with 2 CH₃] + Al(CH₃)₃ → [Al with 3 CH₃] + AlF(CH₃)₂. It starts from a rebuilt surface, 0.97 eV below the prepared one in r²SCAN+rVV10, in which the Al atom has moved 5.5 Å and has 3 F and 3 O as neighbours. With 2 CH₃, the Al atom has moved 2.2 Å from its place in the rebuilt surface. With 3 CH₃, the Al atom has moved 2.1 Å from its place in the rebuilt surface. By a learned potential, the surface with 3 CH₃ on its Al atom and 3 F fewer is metastable by about 1.8 eV. Its own record lists a doubt.", "r²SCAN+rVV10": 0.23, "HSE06-D3(BJ)": 0.16, "rev-vdW-DF2": 0.17, "RPBE": 0.3, "ωB97M-V": 0.23}], "agreement": {"margin": 0.03, "all methods but RPBE": {"on_each_member's_sign": {"agree": 2, "disagree": 1}, "on_each_pair's_order": {"agree": 3, "disagree": 0}}, "all methods": {"on_each_member's_sign": {"agree": 2, "disagree": 1}, "on_each_pair's_order": {"agree": 3, "disagree": 0}}, "HSE06-D3(BJ) against r²SCAN+rVV10": {"on_each_member's_sign": {"agree": 2, "disagree": 1}, "on_each_pair's_order": {"agree": 3, "disagree": 0}, "mean_difference": -0.09, "mean_absolute_difference_as_percent_of_the_mean_size": 22.9, "mean_absolute_difference_in_changes_between_members_as_percent_of_their_mean_size": 15.2}, "rev-vdW-DF2 against r²SCAN+rVV10": {"on_each_member's_sign": {"agree": 2, "disagree": 1}, "on_each_pair's_order": {"agree": 3, "disagree": 0}, "mean_difference": -0.107, "mean_absolute_difference_as_percent_of_the_mean_size": 27.1, "mean_absolute_difference_in_changes_between_members_as_percent_of_their_mean_size": 15.2}, "ωB97M-V against r²SCAN+rVV10": {"on_each_member's_sign": {"agree": 3, "disagree": 0}, "on_each_pair's_order": {"agree": 3, "disagree": 0}, "mean_difference": -0.0267, "mean_absolute_difference_as_percent_of_the_mean_size": 6.8, "mean_absolute_difference_in_changes_between_members_as_percent_of_their_mean_size": 5.1}, "RPBE against r²SCAN+rVV10": {"on_each_member's_sign": {"agree": 2, "disagree": 1}, "on_each_pair's_order": {"agree": 3, "disagree": 0}, "mean_difference": -0.1, "mean_absolute_difference_as_percent_of_the_mean_size": 37.3, "mean_absolute_difference_in_changes_between_members_as_percent_of_their_mean_size": 54.4}}}, {"quantity": "the energy of the whole removal from this site by that reagent, in eV", "methods_and_checks": ["A model of a step in thermal atomic layer etching. Materials and reagents are varied systematically, so this pair needn't be a known or workable etch. Each value is the energy of its equation's right side less the left, so a large positive one is a very unfavourable step. What isn't in square brackets is a gas. Each gas is the one written molecule, though some would condense or form dimers, as those of Al and Ga do strongly. Plane-wave PAW DFT, with no zero-point terms. Learned potentials proposed the structures, r²SCAN+rVV10 converged them, and any other method is a single point on those. RPBE has no dispersion term, so can put a state that dispersion binds, as it does a large adsorbed molecule, far too high. This sort missed our check against the temperatures at which chlorosilanes and TiCl₄ begin to etch fluoride powders, which tests only an order. Over 17 cases, the energy of an atom's whole removal from one flat face in r²SCAN+rVV10 put 28 of 38 like pairs (74%) in the measured order, where the mark was 75% and chance gives 50%. Those cases rest on seven slabs, and no other ligand or sort of surface was tested. With two or more ligands on the atom, one search alone can miss a far lower form. "], "members": [{"member": "1", "note": "[surface] + Al(CH₃)₃ → [vacancy] + AlF₂(CH₃) + AlF(CH₃)₂. It starts from a rebuilt surface, 0.97 eV below the prepared one in r²SCAN+rVV10, in which the Al atom has moved 5.5 Å and has 3 F and 3 O as neighbours. Its own record lists a doubt.", "r²SCAN+rVV10": 4.05, "HSE06-D3(BJ)": 3.88, "rev-vdW-DF2": 3.45, "RPBE": 2.43, "ωB97M-V": 3.88}, {"member": "2", "note": "[surface] + 2 Al(CH₃)₃ → [vacancy] + 3 AlF(CH₃)₂. It starts from a rebuilt surface, 0.97 eV below the prepared one in r²SCAN+rVV10, in which the Al atom has moved 5.5 Å and has 3 F and 3 O as neighbours. Its own record lists a doubt.", "r²SCAN+rVV10": 3.92, "HSE06-D3(BJ)": 3.75, "rev-vdW-DF2": 3.31, "RPBE": 2.29, "ωB97M-V": 3.74}, {"member": "3", "note": "[surface] + 2 Al(CH₃)₃ → [vacancy] + 3 AlF(CH₃)₂. It starts from a rebuilt surface, 0.97 eV below the prepared one in r²SCAN+rVV10, in which the Al atom has moved 5.5 Å and has 3 F and 3 O as neighbours. Its own record lists a doubt.", "r²SCAN+rVV10": 3.92, "HSE06-D3(BJ)": 3.75, "rev-vdW-DF2": 3.31, "RPBE": 2.29, "ωB97M-V": 3.74}], "agreement": {"margin": 0.03, "all methods but RPBE": {"on_each_member's_sign": {"agree": 3, "disagree": 0}, "on_each_pair's_order": {"agree": 2, "disagree": 0, "too_close_to_tell": 1}}, "all methods": {"on_each_member's_sign": {"agree": 3, "disagree": 0}, "on_each_pair's_order": {"agree": 2, "disagree": 0, "too_close_to_tell": 1}}, "HSE06-D3(BJ) against r²SCAN+rVV10": {"on_each_member's_sign": {"agree": 3, "disagree": 0}, "on_each_pair's_order": {"agree": 2, "disagree": 0, "too_close_to_tell": 1}, "mean_difference": -0.17, "mean_absolute_difference_as_percent_of_the_mean_size": 4.3, "mean_absolute_difference_in_changes_between_members_as_percent_of_their_mean_size": 0.0}, "rev-vdW-DF2 against r²SCAN+rVV10": {"on_each_member's_sign": {"agree": 3, "disagree": 0}, "on_each_pair's_order": {"agree": 2, "disagree": 0, "too_close_to_tell": 1}, "mean_difference": -0.607, "mean_absolute_difference_as_percent_of_the_mean_size": 15.3, "mean_absolute_difference_in_changes_between_members_as_percent_of_their_mean_size": 7.7}, "ωB97M-V against r²SCAN+rVV10": {"on_each_member's_sign": {"agree": 3, "disagree": 0}, "on_each_pair's_order": {"agree": 2, "disagree": 0, "too_close_to_tell": 1}, "mean_difference": -0.177, "mean_absolute_difference_as_percent_of_the_mean_size": 4.5, "mean_absolute_difference_in_changes_between_members_as_percent_of_their_mean_size": 7.7}, "RPBE against r²SCAN+rVV10": {"on_each_member's_sign": {"agree": 3, "disagree": 0}, "on_each_pair's_order": {"agree": 2, "disagree": 0, "too_close_to_tell": 1}, "mean_difference": -1.63, "mean_absolute_difference_as_percent_of_the_mean_size": 41.0, "mean_absolute_difference_in_changes_between_members_as_percent_of_their_mean_size": 7.7}}}]}